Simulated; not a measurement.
{"formula": "Ag5In2F12", "space_group": "C2/m", "property": "Bader charges", "method": {"name": "r²SCAN, with Bader's analysis of the density", "program": "our DFT code", "known_error": "In our tests on over 100 crystals, our DFT code's and VASP's mean charges of an element differed by 0.01 e in the median, and by about 0.3 e at most, in perchlorates, where our DFT code's match a calculation with all the electrons."}, "notes": ["Sites are numbered by element in the order of the structure's list, and are given only where an element's atoms differ by 0.05 e or more.", "A Bader charge is not an oxidation state: in a salt it's usually smaller, and in an alloy it also counts how the atoms share the space.", "Our own script averages the atoms' charges, and gives any maximum of the density on a bond between two like atoms of a non-metal or metalloid to those atoms.", "The remaining notes are on the crystal's structure and ground state.", "r²SCAN can choose the wrong magnetic order, or give one to a crystal that really has none."], "caution": "The crystal's structure or ground state is in some doubt; see the notes after the results.", "values": {"mean_charges_e": {"Ag": 0.87, "In": 2.19, "F": -0.73}, "charges_of_unlike_sites_e": {"Ag1": 1.07, "Ag2": 0.8, "Ag3": 0.84, "F1": -0.75, "F2": -0.75, "F3": -0.69, "F4": -0.75}, "mean_basin_volumes_Å3": {"Ag": 18.2, "In": 11.6, "F": 14.7}}, "structure": {"cell": {"a": 10.137, "b": 6.574, "c": 8.71, "beta": 91.14}, "sites": [["Ag", "2a", 0, 0, 0], ["Ag", "4i", 0.3254, 0, 0.1218], ["Ag", "4i", 0.2513, 0, 0.8105], ["In", "4h", 0, 0.2463, 0.5], ["F", "4i", 0.1087, 0, 0.4132], ["F", "4i", 0.395, 0, 0.5866], ["F", "8j", 0.1281, 0.2361, 0.0799], ["F", "8j", 0.117, 0.2467, 0.6931]], "relaxed_in": "r²SCAN", "starting_structure": "a calculated one from the Alexandria database"}, "ground_state": {"method": "r²SCAN", "program": "our DFT code", "energy_above_hull_meV_per_atom": 61, "magnetic_order": "antiferromagnetic"}, "notes_on_the_results": {"notes": ["The remaining notes are on the crystal's structure and ground state.", "The crystal's relaxation moved far from the starting structure.", "Without a U, the gap in r²SCAN of a compound with moments on an open d shell can be several times too narrow."]}, "run_times": {"this_property": ["Our DFT code, r²SCAN single point with Bader charges (38 atoms, 72 k-points, spin-polarised): 97 s on 16 vCPUs (AMD EPYC)."]}}